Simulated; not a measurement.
{"formula": "CoZr6Br15", "space_group": "Im-3m", "property": "band gap", "method": {"name": "HSE06, without phonons or spin–orbit coupling, but for the values that name the coupling", "program": "dft", "known_error": "In our tests on eight compounds of Cr, Fe, Co or Ni without moments, HSE06's gap was always wider than the measured one, by 0.5 to 2.3 eV, about as much as it lay above plain r²SCAN's."}, "notes": ["If this gap lies between the filled and the empty d levels of Co, HSE06 may overstate it, since in pyrite it sets such levels over 1 eV farther apart than GW does (Zhang and Jiang, 2021, Front. Chem. 9, 747972)."], "structure": {"cell": {"a": 10.667}, "sites": [["Co", "2a", 0, 0, 0], ["Zr", "12e", 0.2324, 0, 0], ["Br", "6b", 0, 0.5, 0.5], ["Br", "24h", 0, 0.2506, 0.2506]], "relaxed_in": "r²SCAN+rVV10", "starting_structure": "a guess, made by putting other elements into another crystal's structure, and relaxing or resizing it with learned potentials"}, "values": {"band_gap_eV": 1.69, "gap_type": "direct", "valence_top_at": "Γ", "conduction_bottom_at": "Γ", "least_direct_gap_eV": 1.69, "band_gap_with_spin_orbit_eV": 1.66}, "ground_state": {"method": "r²SCAN+rVV10", "program": "dft", "energy_above_hull_meV_per_atom": 0, "band_gap_eV": 1.21, "magnetic_order": "none"}, "notes_on_the_results": {"notes": ["The gap with spin–orbit coupling is HSE06's, less the 0.03 eV that the coupling takes from the gap in r²SCAN on this structure."]}, "run_times": {"this_property": ["HSE06 single point with band energies (22 atoms, 3×3×3 k-mesh, bands at 3 k-points): 56 s on 16 vCPUs (Intel Xeon).", "r²SCAN single point, 2 runs (22 atoms): 11 s (3×3×3 k-mesh) and 16 s (4×4×4 k-mesh) on 4 vCPUs (Intel Xeon).", "r²SCAN single point with band energies (22 atoms, 3×3×3 k-mesh, bands at 22 k-points): 14 s on 16 vCPUs (Intel Xeon).", "r²SCAN single point with band energies (22 atoms, 3×3×3 k-mesh, bands at 2 k-points): 8 s on 4 vCPUs (Intel Xeon).", "r²SCAN+SOC single point with band energies (22 atoms, 3×3×3 k-mesh, with a search for the band edges over many further k-points): 23 s on 16 vCPUs (Intel Xeon).", "Together these used 27 vCPU-minutes.", "Of these, the runs added for a study of the band edges with spin–orbit coupling (methods run: r²SCAN, r²SCAN+SOC) used 12 vCPU-minutes.", "A calculation may also rest on runs that weren't added for it."]}}